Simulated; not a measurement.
{"formula": "SrBe6ON4", "space_group": "C2/c", "property": "effective masses", "method": {"name": "r²SCAN without spin–orbit coupling or phonons, as the bare bands' conductivity masses, averaged over each edge's carriers at 300 K", "program": "The DFT code and BoltzTraP2 26.3.1", "known_error": "In our tests against HSE06 with spin–orbit coupling, r²SCAN's mean masses were 8% off for the electrons of 12 semiconductors and 13% off for the holes of nine, which were mostly too light."}, "notes": ["A carrier's mass is the harmonic mean over directions.", "The distance to the next band is the least at one k-point, among the states within 0.1 eV of the edge.", "Values are capped at 50 mₑ. A heavier mass is only rough, and the interpolation's noise can make it far too light.", "Coordinates of k are in the reciprocal axes of the conventional cell.", "The remaining notes are on the crystal's structure and ground state.", "The gap in r²SCAN is typically 20 to 30% too narrow, by our tests."], "values": {"electron_mass_mₑ": 0.65, "electron_masses_by_direction_mₑ": {"at 13° from [101]": 0.57, "along b": 0.58, "at 32° from c": 0.87}, "electron_density_of_states_mass_mₑ": 0.98, "effective_density_of_conduction_states_at_300_K_per_cm3": 2.4e+19, "conduction_bottom_at": "near k = (0.89, 0, −0.47)", "distance_to_the_next_conduction_band_eV": 0.0, "hole_mass_mₑ": 1.2, "hole_masses_by_direction_mₑ": {"along b": 0.58, "along c": 1.4, "along a": "over 50"}, "hole_density_of_states_mass_mₑ": 2.7, "effective_density_of_valence_states_at_300_K_per_cm3": 1.1e+20, "valence_top_at": "zone-boundary point k = (1, 0, 0)", "distance_to_the_next_valence_band_eV": 0.0}, "structure": {"cell": {"a": 13.894, "b": 5.752, "c": 4.979, "beta": 90.21}, "sites": [["Sr", "4e", 0, 0.2046, 0.25], ["Be", "8f", 0.1123, 0.3607, 0.7461], ["Be", "8f", 0.1963, 0.1092, 0.9369], ["Be", "8f", 0.2036, 0.3611, 0.3952], ["O", "4e", 0, 0.6586, 0.25], ["N", "8f", 0.1674, 0.3877, 0.0666], ["N", "8f", 0.1694, 0.1346, 0.5981]], "relaxed_in": "r²SCAN", "starting_structure": "a calculated one from the Open Quantum Materials Database"}, "ground_state": {"method": "r²SCAN", "program": "dft", "energy_above_hull_meV_per_atom": 0, "magnetic_order": "none"}, "notes_on_the_results": {"notes": ["Holes, whose edge lies at the zone-boundary point k = (1, 0, 0): 0.58 mₑ along b, 1.44 along c and 110 along a, with a harmonic mean of 1.23. Their density-of-states mass, with all bands and valleys, is 2.68 mₑ. At the edge's own wavevector, the next band lies 0.11 eV lower. Among the states within 0.1 eV of the edge, that vertical distance falls to zero."]}, "run_times": {"this_property": ["r²SCAN single point with band energies, 5 runs (24 atoms, 48 k-points): from 6 s (bands at 288 k-points) to 18 s (bands at 320 k-points) on 16 vCPUs, summing to 55 s.", "r²SCAN single point with band energies (24 atoms, 48 k-points, bands at 1 k-point): 11 s on 4 vCPUs (Intel Xeon).", "BoltzTraP2, band interpolation and Boltzmann transport (24 atoms, 5 bands, 577 irreducible k-points): 6 s on 4 vCPUs (AMD EPYC).", "Together these used 16 vCPU-minutes."]}}